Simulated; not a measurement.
{"step": "Ni(tmeda)Cl2* → Ni(tmeda)Cl* + Cl*", "covered_by": "H*, 4 in the cell, or 2.6 a nm²", "abbreviations": {"tmeda": "tetramethylethylenediamine, C6H16N2"}, "face": "NiSi(111)", "about": "Part of a network of reactions for the thermal atomic layer deposition of NiSi on itself. The slab was cut from the crystal at rev-vdW-DF2's lattice (a = 5.156, b = 3.364, c = 5.600 Å), and is 8.2 Å thick, with its lowest 57% of atoms held and Ni and Si outermost. In rev-vdW-DF2 it had the lowest surface energy, by only 1 to 3%, of 39 endings of 9 low-index faces that aren't polar, each in its smallest cell, at chemical potentials midway between those of the film's equilibria with its two neighbouring solids. In rev-vdW-DF2's tests of this slab with Cl, CO and an adatom, a finer k-mesh than the energies' moved an energy of adsorption by up to 0.01 eV (0.8%), a wider cell (where the site was the same) by 0.009 eV (0.7%), and more held layers by 0.03 eV (2.3%), where the percentages are of those energies' mean size.", "method": "Plane-wave PAW DFT in our DFT code. rev-vdW-DF2 made the structures and vibrations, from starts that learned potentials proposed, and r²SCAN+rVV10, optB88-vdW and RPBE are single points on those structures. optB88-vdW is close kin to rev-vdW-DF2, so their agreement shows little. RPBE has no dispersion, so it binds large fragments too weakly, to the slab and to each other. A star marks what is adsorbed. Energies are electronic, with no zero-point energy unless they say so. PET-MAD ran with D3 dispersion. The slab is Ni56Si64, with its lowest 68 atoms held, in a cell of 1.54 nm² by 27.5 Å, with a dipole correction. Its k-mesh is 2×2 shifted for structures and 3×3 shifted for energies, which are extrapolated from a Gaussian smearing of 0.2 eV. Each energy had a search for lower electronic states. rev-vdW-DF2's also tested for a magnet, and the other methods have spin only where it found one. In a bond or a structure the slab's atoms are marked (s) and the layer's (l), and z is from the slab's highest atom under the layer alone. Atoms count as bonded within 1.22 times the sum of their covalent radii plus 0.1 Å, and hollows of different stacking aren't told apart. Wavenumbers are with the slab held still, so by the reduced mass the stretch of a bond to one of its atoms is too low, by up to about half where that atom is much the lighter. The layer is held still too, so the stretch of a heavy atom's bond to one of its light atoms can be several times too low. The layer's copies are spectators, and whatever the equation names is added to them. Every structure has that same count, which stay whole on the slab but are arranged anew, and its energy is taken against the layer alone, as its own search arranged it, which needn't be the lowest way. What is added can squeeze the spectators into the rest of a small cell, which can cost more than on a wide face at this coverage. Only a metal atom that is added, bare or in a complex, may bond to spectators, and not if one of its ligands is their like. Any other bond to one counts as another species, and so as another step. Whether such a layer would form, or last at a process's temperature, isn't tested here. Each reactant and product is at its lowest found, in a cell of its own with the whole layer. But Ni(tmeda)Cl2* was sought by landing the free molecule, so a lower form may lie behind a barrier. A path may pass through such a form, and the values still count from the given one.", "the_layer_alone_in_rev-vdW-DF2": {"copies_by_their_bonds": {"H to 1 Si": 4}}, "search": "The learned potential PET-MAD began 18 scans and 40 guesses with the bonds half made, tried tops in 112 further arrangements of the spectators, and refined the lowest. DFT tried 3 of its lowest paths, and a lower one may exist. Moves between sites, of the spectators too, are taken to be faster than the step.", "known_errors": ["Against 15 barriers of small molecules on Ru, Rh, Ir and NiAl, derived from measurements (three are those of functionals that match molecular beams, one of them RPBE), the mean absolute error was 0.41 eV (46% of the mean size) in rev-vdW-DF2, 0.50 (55%) in r²SCAN+rVV10, 0.35 (39%) in optB88-vdW and 0.16 (18%) in RPBE. On average rev-vdW-DF2 put the 7 from the gas 0.56 eV (77%) too low, the 5 splittings on the surface 0.29 eV (31%) too low and the 3 recombinations 0.28 eV (22%) too high. In rev-vdW-DF2, 29 differences between them of over 0.2 eV (0.87 on average) were 58% off, and 86% had the right sign. So rev-vdW-DF2 missed our pass mark (0.2 eV and 25%, with differences under 50% off and 85% right in sign). RPBE met it. Trends between faces are barely tested. No measured case had a halogen, a precursor or a large ligand, or was on Mo or a silicide.", "In all 26 whole reactions that were checked against tabulated enthalpies (of metal halides, carbonyls and RuO₄), all four methods put the way from the gaseous precursor to the film too far uphill, by a mean 1.6 to 1.9 eV a molecule (47% to 57% of the mean size). Their spread doesn't show this error, and how it's shared among the steps is unknown.", "That check is of clean faces. Among spectators only two values were checked, water's binding among O on Ru and CO's barrier to burning among O on Rh (with 0.44 of a layer, against the measured 0.5), and the mean absolute error was 0.18 eV (20% of the mean size) in rev-vdW-DF2, 0.33 (37%) in r²SCAN+rVV10, 0.18 (21%) in optB88-vdW and 0.27 (30%) in RPBE. These are too few for a pass.", "A lower arrangement may exist. A fragment that is no step's reactant has seldom had such a start.", "Of 161 random states and tops on covered faces, a search twice as long from another seed found one lower by over 0.1 eV for 29 (18%), by 1.12 eV at most, and only a higher one for 25. It found one for 1 of the 2 that had none.", "In 14 random cases with no spin in the narrower cells, VASP's r²SCAN+rVV10 gave the saddles' heights over their two ends within 0.008 eV of this program's on average (1.0% of their mean size), and 0.04 eV at worst."], "outcome": "The top is a saddle that was converged on DFT's forces, with a negative curvature along its mode. DFT relaxations from its two sides gave the structures before and after it. Those could stop at 0.05 eV/Å, so either may be a shelf and no true minimum.", "top_above_the_reactants_eV": {"covered": {"rev-vdW-DF2": 0.16, "r²SCAN+rVV10": 0.21, "optB88-vdW": 0.15, "RPBE": 0.17, "range": "0.06 eV, 35% of their mean size (0.06 eV without RPBE)"}, "clean": {"rev-vdW-DF2": 0.11, "r²SCAN+rVV10": 0.17, "optB88-vdW": 0.11, "RPBE": 0.06}}, "top_above_the_free_molecule_eV": {"covered": {"rev-vdW-DF2": -1.66, "r²SCAN+rVV10": -1.52, "optB88-vdW": -1.82, "RPBE": 0.1, "range": "1.92 eV, 151% of their mean size (0.30 eV without RPBE)", "signs": "differ, but only by RPBE's"}, "clean": {"rev-vdW-DF2": -2.1, "r²SCAN+rVV10": -2.01, "optB88-vdW": -2.24, "RPBE": -0.44}}, "rise_of_the_top_from_the_clean_face_eV": {"rev-vdW-DF2": 0.44, "r²SCAN+rVV10": 0.48, "optB88-vdW": 0.43, "RPBE": 0.53, "range": "0.10 eV, 21% of their mean size (0.05 eV without RPBE)", "signs": "agree"}, "rates": {"about": "By transition-state theory, at kT/h over the highest in free energy of the top and the two sides, with no tunnelling, diffusion or count of equivalent paths. Where two fragments meet, a constant is per site, and is to be multiplied by both coverages. The adsorbate's atoms vibrate harmonically on a rigid slab, with imaginary modes and those under 50 cm⁻¹ raised to that, which understates the entropy of what is loosely bound. They leave out the layer's own vibrations and the entropy of its arrangements. The products apart have no energy here, so no rise to them is counted.", "°C": [200, 300, 400], "forward": {"rev-vdW-DF2_zero_point_change_to_the_top_eV": 0.0, "rev-vdW-DF2_prefactor_over_the_top_at_300_°C_per_s": "3.1e+12", "log10_rate_constant_per_s": {"rev-vdW-DF2": [10.8, 11.1, 11.3], "r²SCAN+rVV10": [10.3, 10.7, 11.0], "optB88-vdW": [10.9, 11.2, 11.4], "RPBE": [10.8, 11.1, 11.3], "range": [0.6, 0.5, 0.4], "range_without_RPBE": [0.6, 0.5, 0.4]}}, "from_the_gas": {"about": "Of an ideal gas that is trapped at every collision, and then either leaves or takes this step, on 15 sites a nm². It assumes a free way to where the path begins, which may be a ready hole in the layer, so the real chance may be orders of magnitude lower.", "collisions_per_site_and_s_at_10_Pa": [5200.0, 4700.0, 4300.0], "log10_chance_per_collision_if_the_way_in_is_free": {"rev-vdW-DF2": [0.0, 0.0, 0.0], "r²SCAN+rVV10": [0.0, 0.0, 0.0], "optB88-vdW": [0.0, 0.0, 0.0], "RPBE": [-6.2, -5.8, -5.5], "range": [6.2, 5.8, 5.5], "range_without_RPBE": [0.0, 0.0, 0.0]}}}, "in_rev-vdW-DF2": {"apart": {"Ni(tmeda)Cl2*": "Cl to 1 Si (×2)"}, "along_the_path": {"before": {"eV_against_the_top_on_the_structures_mesh": -0.15, "parting_Ni1–Cl26_Å": 2.35, "bonded": "Cl to 1 Si (×2)"}, "top": {"eV_against_the_top_on_the_structures_mesh": 0.0, "parting_Ni1–Cl26_Å": 3.23, "bonded": "Ni to 1 Ni; Cl to 1 Si (×2)"}, "after": {"eV_against_the_top_on_the_structures_mesh": -0.97, "parting_Ni1–Cl26_Å": 4.56, "bonded": "Ni to 2 Ni and 2 Si; Cl to 1 Si (×2)"}}, "at_the_top": {"bonds_to_the_slab_Å": {"Ni1–Ni(s)": [2.72], "Cl26–Si(s)": [2.14], "Cl27–Si(s)": [2.29]}, "own_bonds_Å": {"Ni1–N6": 2.1, "C2–N6": 1.48, "N6–C7": 1.49, "N6–C11": 1.5, "C11–C14": 1.51, "Ni1–N17": 2.09, "C14–N17": 1.48, "N17–C18": 1.48, "N17–C22": 1.47, "Ni1–Cl27": 2.26}, "bader_charge_e": -0.61, "bader_charges_e": {"Ni1": 0.6, "C2": 0.28, "N6": -0.93, "C7": 0.29, "C11": 0.29, "C14": 0.31, "N17": -0.94, "C18": 0.3, "C22": 0.29, "Cl26": -0.75, "Cl27": -0.66}, "work_function_eV": {"the_layer_alone": 4.91, "with_it": 3.43}, "moment_of_the_cell_μB": 1.1, "wavenumbers_cm-1": "43i 47 52 69 73 75 85 100 115 122 161 176 186 193 206 215 229 250 264 279 289 299 319 350 420 421 441 453 484 588 757 783 917 938 978 983 1008 1034 1050 1077 1080 1109 1144 1166 1190 1216 1233 1258 1278 1339 1367 1384 1388 1413 1415 1421 1424 1428 1434 1438 1443 1445 1449 1456 1465 2875 2887 2892 2894 2901 2947 2962 2998 2999 3000 3007 3014 3048 3051 3054 3072", "to_the_nearest_spectators_Å": ["H3–H(l) 2.07", "H23–H(l) 2.20", "C2–H(l) 2.81"], "structure_Å": "Ni1 0.00 0.00 2.40; C2 2.90 -0.69 2.67; H3 2.71 -1.49 1.96; H4 3.77 -0.95 3.30; H5 3.13 0.24 2.13; N6 1.70 -0.48 3.52; C7 2.03 0.60 4.49; H8 2.35 1.49 3.94; H9 1.14 0.86 5.08; H10 2.84 0.27 5.16; C11 1.40 -1.73 4.28; H12 2.28 -2.39 4.30; H13 1.18 -1.45 5.33; C14 0.21 -2.47 3.69; H15 -0.09 -3.30 4.36; H16 0.47 -2.90 2.71; N17 -0.92 -1.54 3.47; C18 -1.43 -0.96 4.73; H19 -2.29 -0.33 4.50; H20 -1.75 -1.76 5.43; H21 -0.67 -0.34 5.22; C22 -2.03 -2.28 2.83; H23 -2.83 -1.57 2.57; H24 -2.42 -3.05 3.52; H25 -1.66 -2.76 1.91; Cl26 1.49 2.84 2.01; Cl27 -1.73 1.42 2.07; Ni(s) 0.43 0.23 -0.28; Si(s) 1.71 2.22 -0.02; Si(s) -1.58 1.33 -0.22; H(l) 2.63 -3.50 1.46; H(l) -4.40 -0.53 1.44; H(l) 5.25 -1.12 1.19"}}, "notes": ["Each method takes the free molecule at its own lowest spin, with 0 unpaired electrons in rev-vdW-DF2, but 2 in r²SCAN+rVV10 and 2 in RPBE. On the surface they all began from rev-vdW-DF2's spin, so one that favours another may bind it too weakly, by up to several tenths of an eV.", "Ni(tmeda)Cl2* is bound differently on the clean face (Ni to 1 Si; Cl to 1 Si (×2)), so the two faces' values are of unlike states."], "doubts": ["The barrier to getting through the layer from the gas has no estimate here, and may be what limits this step.", "Some of these results are doubtful; see the notes after them."], "notes_on_the_results": {"doubts": ["In rev-vdW-DF2 1 of 5 starts of Ni(tmeda)Cl2* didn't stay as they were. The lowest of those became Ni(tmeda)* + 2 Cl*, 1.61 eV below the given state, which may be short-lived.", "On PET-MAD 17 of 112 starts of Ni(tmeda)Cl2* on the clean face broke up, so it may split as it lands. Its state is only the lowest that stayed whole."]}, "run_times": ["a search for a fragment's layers with the learned potential PET-MAD (157 atoms): 5,716 s on 16 vCPUs (Intel Xeon).", "anneals by molecular dynamics, and relaxations with a learned potential, and not DFT (124 atoms): 100 s on one shared H100.", "relaxations with a learned potential, and not DFT (124 atoms): 1 s on one shared H100.", "rev-vdW-DF2 relaxation of a slab in our DFT code, 4 runs (124 atoms): 77 to 171 s each on 16 vCPUs (AMD EPYC, Intel Xeon).", "rev-vdW-DF2 single point on a slab in our DFT code, with a search for lower electronic states, 3 runs (124 atoms): 57 to 465 s each on 16 vCPUs (AMD EPYC, Intel Xeon).", "a search for a fragment's poses with the learned potential PET-MAD (147 atoms): 1,884 s on 16 vCPUs (AMD EPYC).", "a search for a step's saddles with the learned potential PET-MAD, 2 runs (147 to 151 atoms): 2,157 to 3,460 s each on 16 vCPUs (AMD EPYC).", "a search for a fragment's poses among spectators with the learned potential PET-MAD (151 atoms): 620 s on 16 vCPUs (AMD EPYC).", "rev-vdW-DF2 search for a saddle and its ends in our DFT code, with the learned potential PET-MAD choosing the steps (151 atoms): 4,092 s on 16 vCPUs (AMD EPYC).", "r²SCAN+rVV10 single point on a slab in our DFT code, with a search for lower electronic states (124 atoms): 301 s on 16 vCPUs (Intel Xeon).", "optB88-vdW single point on a slab in our DFT code, with a search for lower electronic states (124 atoms): 85 s on 16 vCPUs (AMD EPYC).", "RPBE single point on a slab in our DFT code, with a search for lower electronic states (124 atoms): 105 s on 16 vCPUs (Intel Xeon).", "rev-vdW-DF2 single point on a slab in our DFT code, with a search for lower electronic states (151 atoms): 444 s on 32 vCPUs (AMD EPYC).", "r²SCAN+rVV10 single point on a slab in our DFT code, with a search for lower electronic states (151 atoms): 363 s on 32 vCPUs (AMD EPYC).", "optB88-vdW single point on a slab in our DFT code, with a search for lower electronic states (151 atoms): 301 s on 32 vCPUs (AMD EPYC).", "RPBE single point on a slab in our DFT code, with a search for lower electronic states (151 atoms): 266 s on 32 vCPUs (AMD EPYC).", "rev-vdW-DF2 force constants of an adsorbate by finite differences in our DFT code, 5 runs (151 atoms): 1,726 to 5,662 s each on 16 vCPUs (AMD EPYC, Intel Xeon)."]}